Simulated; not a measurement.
{"formula": "Au", "space_group": "R-3m", "property": "Bader charges", "method": {"name": "r²SCAN, with Bader's analysis of the density", "program": "our DFT code", "known_error": "In our tests on over 100 crystals, our DFT code's and VASP's mean charges of an element differed by 0.01 e in the median, and by about 0.3 e at most, in perchlorates, where our DFT code's match a calculation with all the electrons."}, "notes": ["A Bader charge is not an oxidation state: in a salt it's usually smaller, and in an alloy it also counts how the atoms share the space.", "Our own script averages the atoms' charges, and gives any maximum of the density on a bond between two like atoms of a non-metal or metalloid to those atoms.", "Electrons between the atoms, as in an electride, count as an atom's unless the density has a maximum there.", "The values leave out spin–orbit coupling."], "values": {"mean_charges_e": {"Au": 0.0}, "mean_basin_volumes_Å3": {"Au": 17.6}}, "structure": {"cell": {"a": 2.9, "c": 21.702}, "sites": [["Au", "3a", 0, 0, 0], ["Au", "6c", 0, 0, 0.2224]], "relaxed_in": "r²SCAN", "starting_structure": "a calculated one from the Open Quantum Materials Database"}, "ground_state": {"method": "r²SCAN", "program": "our DFT code", "energy_above_hull_meV_per_atom": 3, "magnetic_order": "none"}, "notes_on_the_results": {"notes": ["The remaining notes are on the crystal's structure and ground state.", "r²SCAN puts another form of this element lower, and its energy above the hull is measured from that."]}, "run_times": {"this_property": ["Our DFT code, r²SCAN single point with Bader charges (3 atoms, 5,488 k-points): 21 s on 4 vCPUs (AMD EPYC)."]}}